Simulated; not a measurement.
{"formula": "Mn2Co", "space_group": "Imma", "property": "plasma frequency and Fermi velocity", "method": {"name": "r²SCAN", "program": "The DFT code and BoltzTraP2 26.3.1", "known_error": "In our tests on 28 metals, its plasma frequencies missed the measured ones by 13% in the median and were mostly too high, most of all in the magnets Fe and FeSn, at 1.7 and 2.6 times the measured."}, "notes": ["BoltzTraP2 interpolated the bands from 605 irreducible k-points. The sums over the Fermi surface are at 300 K, without spin–orbit coupling. The plasma frequency is Drude's, unscreened. All electrons are taken to have one mean free path λ, which isn't calculated. Correlations that make electrons heavier are left out.", "These are the figures of the magnetic order that is given, and can change much with that order.", "The remaining notes are on the crystal's structure and ground state.", "r²SCAN puts the magnetic metals Cr, Fe and Co too low in energy beside many of their compounds, so one that has been made can seem unstable, most of all where that element is among its competing phases.", "r²SCAN can give a metal moments that are too large, or that the real one lacks, and can choose the wrong order.", "r²SCAN's large moments on Mn made several metals' volumes over 5% too large in our tests."], "caution": "The crystal's structure or ground state is in some doubt; see the notes after the results.", "values": {"plasma_frequency_eV": 3.15, "rms_fermi_velocity_1e5_m_per_s": 3.08, "resistivity_times_mean_free_path_1e-16_ohm_m2": 17.5, "lowest_plasma_frequency_eV": 1.79, "highest_plasma_frequency_eV": 4.08, "resistivity_times_mean_free_path_along_best_axis_1e-16_ohm_m2": 10.3, "resistivity_times_mean_free_path_along_worst_axis_1e-16_ohm_m2": 48.3, "spin_polarisation_of_current_percent": 10}, "structure": {"cell": {"a": 3.036, "b": 4.058, "c": 24.491}, "sites": [["Mn", "4e", 0, 0.25, 0.0379], ["Mn", "4e", 0, 0.25, 0.2063], ["Mn", "4e", 0, 0.25, 0.3765], ["Mn", "4e", 0, 0.25, 0.8753], ["Co", "4e", 0, 0.25, 0.5431], ["Co", "4e", 0, 0.25, 0.7103]], "relaxed_in": "r²SCAN", "starting_structure": "a calculated one from the Alexandria database"}, "ground_state": {"method": "r²SCAN", "program": "dft", "energy_above_hull_meV_per_atom": 120, "magnetic_order": "ferrimagnetic"}, "notes_on_the_results": {"notes": ["The plasma frequency is 4.08 eV along a, 3.16 along b and 1.79 along c, with a root mean square of 3.15.", "The resistivity times λ is 10.3 × 10⁻¹⁶ Ω m² along a, 18.6 along b and 48.3 along c, with a harmonic mean of 17.5.", "The mean plasma frequency is 2.34 eV for the majority spin and 2.11 eV for the minority spin, which add in squares. In these sums the two spins have 0.34 and 0.17 states per eV and atom, with root-mean-square velocities of 2.79 and 3.58 × 10⁵ m/s. With one relaxation time, the current's spin polarisation is 10%, in favour of the majority spin.", "The remaining notes are on the crystal's structure and ground state.", "The crystal's relaxation moved far from the starting structure.", "The crystal's relaxation began in space group I4_1/amd with 12 atoms in the primitive cell, and didn't keep that symmetry.", "The crystal lies 120 meV per atom above another structure of this formula, one from our own calculations in space group I4/mmm.", "Against the structure on which the magnetic orders were first compared, the lowest one's relaxation strains the crystal by up to 18.9% and shifts atoms by up to 0.09 Å."]}, "run_times": {"this_property": ["r²SCAN single point with band energies, 6 runs (12 atoms, 576 k-points, spin-polarised): from 39 s (bands at 107 k-points) to 54 s (bands at 320 k-points) on 16 vCPUs (AMD EPYC), summing to 4.7 min.", "BoltzTraP2, band interpolation and Boltzmann transport, 3 runs (12 atoms): from 6 s (15 bands, 107 irreducible k-points) to 7 s (16 bands, 605 irreducible k-points) on 4 vCPUs (AMD EPYC), summing to 20 s.", "Together these used 77 vCPU-minutes."]}}